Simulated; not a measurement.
{"formula": "Cs2UBr5F", "space_group": "Cm", "property": "orbital make-up of the electronic states", "method": {"name": "r²SCAN+U (U = 1 eV on uranium), with Löwdin's projections of the states", "program": "dft", "known_error": "We haven't tested it with a U on an f shell, and without a U another choice of orbitals often changes a share by 10 to 60% of itself, and typically moves a centre by 0.1 eV, or by 0.3 for an early metal's d and 0.7 for a metal's p."}, "notes": ["The DFT code projects the states on free atoms' orbitals, made orthogonal by Löwdin's method, and our own script averages over energy, so counts and shares are approximate.", "A shell's centre is the mean energy of the middle 80% of its filled states, over all its element's atoms, and its marks are the means around their 10% and 90% points. Its count includes its share of the bonds, so a formally empty shell has one too.", "What a shell has below the lowest energy that is counted, as in the 2s bands of N, O and F, is left out, so its count can be short.", "Energies are from the valence-band top, and states are counted down to −12 eV, or −17 for Cs 5p. A shell may have gaps between its marks, so its centre is a mean and needn't be a level. Weight in a distant band can pull a mark far out, and the centre too.", "The U lowers the filled states of the shell that it acts on and raises the empty ones, so these figures depend on its size.", "In reality the 5f states of U are much changed by spin–orbit coupling and by correlation, which are left out, so their figures are only a rough guide.", "The shares of the highest filled and the lowest empty state are means over any states that are degenerate with them. Those within 0.3 eV can differ, since a flatter band nearby can outweigh that state.", "The rest of the states lies in shells that aren't named, such as most elements' outer s, or in no orbital, as between the atoms. Most metals' empty p shells aren't projected on, so their neighbours' counts and shares take in part of that weight.", "The empty d shell of Cs isn't projected on, so the other atoms' shares take in part of that weight.", "The d shell of U is wide enough to take in part of the neighbours' states, so its weight in the filled states can be too high.", "These states are calculated without spin–orbit coupling, which would split Br 4p and Cs 5p.", "The remaining notes are on the crystal's structure and ground state.", "The ground state's moments on uranium are the spins alone, without the orbital moments that spin–orbit coupling brings. The real moments on uranium, and their order, may be quite different, or they may vanish.", "In our tests on UO₂, CeO₂ and CeF₃, the gap in r²SCAN+U was about 1 to 3 eV too narrow (against the measured gaps in Chen and Kaltsoyannis, J. Phys. Chem. C 126, 11426, 2022; Lukens et al., Chemical Science, 2023; and Itoh et al., Journal of Luminescence, 2009).", "With spin–orbit coupling a gap in r²SCAN+U is usually too narrow, so it needn't be nearer the real one than the gap without.", "r²SCAN+U can choose the wrong magnetic order, or give one to a crystal that really has none."], "caution": "The crystal's structure or ground state is in some doubt; see the notes after the results.", "values": {"filled_shells": {"Cs 5p": {"electrons_per_atom": 6.0, "centre_eV": -7.57, "lower_mark_eV": -7.6, "upper_mark_eV": -7.5}, "U 6d": {"electrons_per_atom": 1.7, "centre_eV": -3.03, "lower_mark_eV": -5.1, "upper_mark_eV": -2.0}, "U 5f": {"electrons_per_atom": 2.8, "centre_eV": -0.75, "lower_mark_eV": -2.7, "upper_mark_eV": -0.1}, "Br 4p": {"electrons_per_atom": 5.4, "centre_eV": -1.97, "lower_mark_eV": -2.9, "upper_mark_eV": -1.3}, "F 2p": {"electrons_per_atom": 5.4, "centre_eV": -5.02, "lower_mark_eV": -5.3, "upper_mark_eV": -4.6}}, "shares_within_0.3_eV_of_the_valence_band_top_percent": {"U 5f": 83, "Br 4p": 16, "the rest": 1}, "shares_within_0.3_eV_of_the_conduction_band_bottom_percent": {"U 5f": 87, "Br 4p": 8, "F 2p": 3, "U 6d": 1, "the rest": 2}, "shares_of_the_highest_filled_state_percent": {"U 5f": 77, "Br 4p": 22, "the rest": 1}, "shares_of_the_lowest_empty_state_percent": {"U 5f": 82, "Br 4p": 10, "F 2p": 4, "U 6d": 1, "the rest": 3}, "other_spins_edge_below_the_valence_band_top_eV": 1.08, "other_spins_edge_above_the_conduction_band_bottom_eV": 0.86, "top_and_bottom_have_opposite_spins": false}, "structure": {"cell": {"a": 13.295, "b": 8.073, "c": 8.14, "beta": 127.62}, "sites": [["Cs", "2a", 0, 0, 0], ["Cs", "2a", 0.4982, 0, 0.4508], ["U", "2a", 0.2472, 0, 0.7035], ["Br", "2a", 0.5078, 0, 0.0054], ["Br", "4b", 0.2254, 0.2427, 0.9304], ["Br", "4b", 0.2733, 0.2494, 0.4886], ["F", "2a", 0.0558, 0, 0.4565]], "relaxed_in": "r²SCAN+U (U = 1 eV on uranium)", "starting_structure": "a calculated one from the Alexandria database"}, "ground_state": {"method": "r²SCAN+U", "program": "dft", "energy_above_hull_meV_per_atom": 23, "magnetic_order": "ferromagnetic", "kind_of_order_is_decided_in_this_method": false}, "notes_on_the_results": {"notes": ["The highest energy at which Cs 5p holds most of the states is −7.47 eV, and the next band begins 2.15 eV above that.", "The remaining notes are on the crystal's structure and ground state.", "The crystal's relaxation moved far from the starting structure.", "The crystal's relaxation began in space group I4mm with 9 atoms in the primitive cell, and didn't keep that symmetry.", "The magnetic order is undecided, since the lowest states are too close to rank with confidence. The spins lie 7.8 Å or more apart and hardly couple, so they would be paramagnetic at all but the lowest temperatures.", "The gap depends on the order: in r²SCAN+U and on the same k-points, another state, with opposed spins and no net moment, has a gap that is 0.06 eV wider.", "The electrons with a U may settle in several states, and this is the lowest that a search found in this cell. An order of f orbitals can distort a crystal far more here than it really does."]}, "run_times": {"this_property": ["r²SCAN+U single point with density of states (9 atoms, 5×5×5 k-mesh, 10×10×10 k-mesh for the density of states, spin-polarised): 3.6 min on 16 vCPUs (Intel Xeon)."]}}